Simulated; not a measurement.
{"material": "amorphous SiO₂/largely crystalline HfO₂ with an oxide layer of 75% Tl and 25% Lu", "family": "dipole layers between amorphous silica and largely crystalline hafnia", "design": {"dopant": "Tl", "codopant": "Lu", "share": 25}, "added_cations_1e14_per_cm2": {"Lu": 1.81, "Tl": 5.44}, "method": "Learned potentials made this structure. NEP89 quenched the two films, and PET-MAD relaxed them, and then, with every mass set to 25 u, melted the middle of the stack at 5000 K, held it at 3200 K for 4.5 ps, cooled it to 1400 K in 9 ps and then to 100 K, and relaxed it. r²SCAN at 500 eV (PAW, Γ point, dipole correction) then relaxed it for up to 12 steps, towards 0.12 eV/Å. Atoms tagged 0 stayed where the potentials put them, and those tagged 2 moved as one body. The undoped stacks' and crystalline oxides' values were calculated beforehand in the DFT code, with the same PAW files. A threshold shift is the vacuum step of a blank, which is the same stack with a layer of HfO₂, less this stack's.", "check_against_measurements": "This method missed its check: for six elements, differences between mean shifts were 0.32 V off, where 0.25 was allowed and predicting no change gives 0.44. That supports a large change's direction, and not its size. The other quantities are unchecked. No measured shift was compared for Lu. No measured shift was compared for Tl.", "limits": "There is no silicon channel, gate metal or fixed charge, and the layer was put at the interface by hand. The potentials have no explicit long-range electrostatics. PET-MAD's energies favour large dipoles more than r²SCAN's do, so it probably exaggerates differences between layers. The slab's free faces can set its gap. The melt's height is fixed by an assumed volume for each oxide, which the added thickness mostly repeats.", "note": "This is one small glass. Its step scatters from glass to glass by 0.6 to 1.2 V, depending on the layer, so only the mean of many is a prediction. A state's shares are as the DFT code divides it among the atoms, and another division would give other shares.", "zero_of_the_shifts": "The blank only adds HfO₂ to HfO₂, which should shift nothing, yet its vacuum step lies 0.26 ± 0.05 V from that of the stack with no layer, for an unknown cause. So the zero of these shifts is unsure by about that much, and those from the blank were mostly more negative than the measured ones.", "threshold_shift_of_all_cells_V": {"mean": -0.872, "standard_error": 0.071, "cells": 125, "mean_from_the_stack_with_no_layer": -0.607}, "r2SCAN": {"vacuum_step_hafnia_less_silica_eV": -0.261, "slab_gap_eV": 2.583, "highest_filled_state_shares": {"O": 0.59, "Si": 0.01, "Hf": 0.03, "Lu": 0.01, "Tl": 0.36}, "lowest_empty_state_shares": {"O": 0.32, "Si": 0.0, "Hf": 0.03, "Lu": 0.17, "Tl": 0.48}, "threshold_shift_V": -0.536, "largest_force_left_eV_per_angstrom": 0.118, "dopants": {"Lu": {"effective_coordination_number": 4.61, "oxygen_bond_angstrom": 2.173, "share_of_its_oxygens_on_Si": 0.0, "share_of_its_oxygens_on_Hf": 1.0}, "Tl": {"effective_coordination_number": 2.86, "oxygen_bond_angstrom": 2.534, "share_of_its_oxygens_on_Si": 0.08, "share_of_its_oxygens_on_Hf": 0.92}}, "Si_O_Si_bridges": 47, "oxygens_on_one_Si": 2, "O_O_bonds": 0}, "structure_from_the_learned_potentials": {"cell_angstrom": [10.5, 10.5, 29.0], "elements": "O Si O O Si O O O Si O O O Si Si O O Si O O Si Si Si O O O O O O O Si Si O O Si O Si Si O Si O O O O O O O Si O O Si O Si O Si O Si O O O Si O O O Si O O Si Si O O O O O O Hf O O Hf O Hf O Hf O O Hf O O O O O O Hf O O Hf Hf O O Hf O Hf O O O O O O Hf Hf Hf O Hf O Hf Hf O Hf O O O O Hf O O O Hf Hf O O Hf O O O Hf O O Hf O O O Hf O O O O O Lu O O Lu Tl Tl Tl Tl O O Tl Tl", "tags": "11101001111001111000000001101101110011010000100011111010011010010000101122212222121121212211212111112211211111222112112211221221122212111222122111111111111111", "positions_angstrom": [[0.666, 8.672, 12.285], [9.818, 9.504, 11.907], [6.009, 6.209, 8.982], [5.727, 4.44, 7.263], [4.601, 7.066, 11.786], [9.86, 3.636, 5.863], [4.069, 10.345, 7.602], [7.637, 7.803, 10.389], [0.636, 1.647, 11.76], [6.765, 3.814, 9.581], [5.892, 7.898, 12.467], [3.89, 1.062, 5.259], [5.192, 7.603, 6.047], [6.088, 0.987, 10.854], [0.786, 5.013, 10.118], [3.194, 5.76, 9.041], [1.623, 6.136, 9.251], [2.062, 2.992, 5.612], [9.553, 6.292, 6.021], [6.739, 4.906, 8.42], [4.602, 10.347, 6.056], [10.162, 10.208, 6.489], [0.714, 2.523, 7.799], [4.682, 3.587, 5.175], [3.867, 2.398, 7.518], [8.472, 8.896, 12.628], [2.179, 1.43, 12.219], [0.279, 1.008, 5.692], [8.914, 2.272, 9.188], [8.519, 8.652, 9.31], [3.622, 2.554, 5.898], [1.574, 7.512, 10.134], [4.731, 1.074, 11.766], [7.123, 8.609, 11.706], [6.201, 0.14, 6.224], [4.479, 6.776, 8.891], [2.045, 8.302, 11.472], [0.616, 1.395, 10.183], [4.22, 1.172, 8.544], [3.145, 1.288, 9.722], [7.399, 4.626, 5.287], [4.439, 8.884, 5.349], [8.222, 4.952, 7.734], [5.248, 6.187, 5.253], [5.67, 1.183, 9.293], [1.017, 6.368, 7.729], [5.783, 4.693, 5.67], [9.318, 7.638, 8.357], [0.024, 5.652, 12.645], [10.407, 4.607, 11.445], [2.799, 9.686, 11.12], [3.235, 0.718, 11.226], [10.11, 0.549, 12.408], [8.778, 4.847, 6.188], [6.687, 10.045, 11.14], [7.301, 9.563, 6.727], [8.658, 9.953, 5.948], [0.321, 3.166, 12.127], [3.118, 7.515, 12.418], [10.303, 7.266, 7.113], [7.25, 2.056, 11.276], [10.142, 0.188, 8.043], [4.367, 7.405, 7.418], [8.019, 3.09, 10.257], [7.586, 9.566, 8.329], [0.325, 8.695, 6.459], [10.347, 1.604, 8.81], [0.586, 2.57, 6.184], [8.866, 4.258, 10.993], [6.732, 8.081, 6.324], [9.526, 9.491, 10.304], [4.466, 7.683, 10.242], [8.772, 9.432, 21.81], [5.272, 6.709, 22.01], [1.773, 8.183, 23.396], [7.023, 0.03, 20.233], [3.514, 1.787, 23.819], [0.019, 0.347, 22.289], [5.265, 4.18, 21.813], [0.019, 5.596, 22.296], [6.822, 8.116, 19.508], [5.274, 8.182, 23.4], [3.568, 5.439, 20.17], [1.392, 2.45, 18.797], [7.02, 0.345, 22.297], [3.535, 8.097, 20.012], [7.018, 1.785, 23.824], [9.041, 2.461, 18.81], [0.022, 9.478, 23.763], [1.77, 6.708, 22.008], [1.641, 10.44, 18.066], [8.583, 4.222, 19.695], [1.769, 1.459, 22.004], [6.72, 3.498, 17.94], [8.766, 2.932, 23.4], [1.655, 9.117, 19.713], [1.784, 7.84, 18.018], [5.031, 5.613, 17.998], [7.156, 1.466, 18.774], [9.969, 1.598, 16.452], [1.767, 2.931, 23.397], [7.025, 9.478, 23.773], [0.276, 6.598, 15.997], [8.67, 10.443, 18.3], [3.522, 7.039, 23.819], [7.006, 1.191, 16.588], [3.801, 3.068, 19.274], [5.5, 4.258, 19.511], [10.436, 1.058, 18.332], [3.524, 6.796, 18.504], [0.019, 1.784, 23.82], [3.52, 5.596, 22.294], [8.771, 6.709, 22.009], [3.177, 1.324, 18.511], [1.953, 4.177, 19.678], [8.769, 1.462, 22.007], [0.02, 6.558, 18.093], [0.018, 7.887, 19.875], [3.524, 9.481, 23.771], [0.023, 7.036, 23.824], [6.915, 2.832, 20.236], [8.655, 8.918, 19.641], [5.277, 9.429, 21.814], [5.27, 1.458, 22.01], [7.066, 5.455, 20.148], [8.773, 8.182, 23.397], [7.019, 5.594, 22.298], [0.037, 5.084, 20.052], [1.987, 5.362, 18.108], [3.519, 0.345, 22.294], [7.01, 4.227, 23.774], [1.776, 9.43, 21.81], [0.061, 0.023, 20.158], [5.266, 2.933, 23.399], [5.25, 0.589, 18.526], [3.669, 1.283, 16.553], [5.252, 9.285, 19.678], [8.761, 4.181, 21.816], [7.024, 7.035, 23.825], [1.767, 4.18, 21.814], [0.106, 5.16, 14.63], [0.012, 4.227, 23.77], [3.515, 4.23, 23.771], [1.504, 3.915, 15.056], [4.687, 8.626, 17.673], [8.924, 4.279, 14.918], [5.256, 10.485, 16.545], [3.346, 0.125, 20.139], [4.83, 5.524, 11.948], [8.456, 3.197, 16.598], [1.816, 8.512, 15.624], [3.8, 4.044, 15.811], [6.291, 4.283, 13.166], [1.454, 1.506, 14.997], [9.162, 4.964, 17.846], [9.003, 7.82, 17.907], [8.727, 10.008, 15.75], [6.977, 6.806, 16.861]]}, "structure_after_r2SCAN": {"cell_angstrom": [10.5, 10.5, 29.0], "elements": "O Si O O Si O O O Si O O O Si Si O O Si O O Si Si Si O O O O O O O Si Si O O Si O Si Si O Si O O O O O O O Si O O Si O Si O Si O Si O O O Si O O O Si O O Si Si O O O O O O Hf O O Hf O Hf O Hf O O Hf O O O O O O Hf O O Hf Hf O O Hf O Hf O O O O O O Hf Hf Hf O Hf O Hf Hf O Hf O O O O Hf O O O Hf Hf O O Hf O O O Hf O O Hf O O O Hf O O O O O Lu O O Lu Tl Tl Tl Tl O O Tl Tl", "tags": "11101001111001111000000001101101110011010000100011111010011010010000101122212222121121212211212111112211211111222112112211221221122212111222122111111111111111", "positions_angstrom": [[0.664, 8.682, 12.265], [9.818, 9.52, 11.896], [6.012, 6.212, 8.972], [5.727, 4.44, 7.263], [4.612, 7.092, 11.762], [9.86, 3.636, 5.863], [4.069, 10.345, 7.602], [7.628, 7.812, 10.391], [0.639, 1.684, 11.766], [6.749, 3.791, 9.552], [5.867, 7.96, 12.455], [3.89, 1.062, 5.259], [5.192, 7.603, 6.047], [6.089, 0.995, 10.857], [0.785, 5.068, 10.143], [3.192, 5.768, 9.049], [1.622, 6.162, 9.257], [2.062, 2.992, 5.612], [9.553, 6.292, 6.021], [6.739, 4.906, 8.42], [4.602, 10.347, 6.056], [10.162, 10.208, 6.489], [0.714, 2.523, 7.799], [4.682, 3.587, 5.175], [3.867, 2.398, 7.518], [8.485, 8.894, 12.627], [2.179, 1.446, 12.23], [0.279, 1.008, 5.692], [8.895, 2.243, 9.168], [8.517, 8.651, 9.312], [3.622, 2.554, 5.898], [1.591, 7.561, 10.102], [4.733, 1.079, 11.776], [7.131, 8.625, 11.711], [6.201, 0.14, 6.224], [4.479, 6.776, 8.891], [2.048, 8.313, 11.467], [0.621, 1.425, 10.183], [4.22, 1.172, 8.544], [3.147, 1.28, 9.723], [7.399, 4.626, 5.287], [4.439, 8.884, 5.349], [8.222, 4.952, 7.734], [5.248, 6.187, 5.253], [5.666, 1.181, 9.295], [1.017, 6.368, 7.729], [5.783, 4.693, 5.67], [9.318, 7.638, 8.357], [-0.193, 5.755, 12.588], [10.362, 4.653, 11.441], [2.82, 9.694, 11.152], [3.23, 0.732, 11.236], [10.097, 0.57, 12.368], [8.778, 4.847, 6.188], [6.713, 10.068, 11.142], [7.301, 9.563, 6.727], [8.658, 9.953, 5.948], [0.335, 3.22, 12.102], [3.116, 7.492, 12.384], [10.303, 7.266, 7.113], [7.24, 2.072, 11.276], [10.142, 0.188, 8.043], [4.367, 7.405, 7.418], [8.006, 3.08, 10.234], [7.586, 9.566, 8.329], [0.325, 8.695, 6.459], [10.347, 1.604, 8.81], [0.586, 2.57, 6.184], [8.862, 4.25, 10.927], [6.732, 8.081, 6.324], [9.521, 9.498, 10.296], [4.48, 7.709, 10.218], [7.991, 9.975, 21.738], [4.491, 7.252, 21.937], [0.992, 8.726, 23.323], [6.246, 0.581, 20.152], [2.733, 2.331, 23.746], [-0.762, 0.89, 22.216], [4.484, 4.723, 21.74], [-0.762, 6.139, 22.224], [6.073, 8.68, 19.379], [4.493, 8.726, 23.327], [2.792, 5.996, 20.099], [0.611, 2.999, 18.773], [6.239, 0.888, 22.224], [2.77, 8.653, 19.949], [6.237, 2.328, 23.752], [8.264, 3.039, 18.717], [-0.759, 10.022, 23.69], [0.989, 7.252, 21.935], [0.862, 11.009, 17.979], [7.8, 4.787, 19.627], [0.988, 2.002, 21.931], [5.934, 4.061, 17.853], [7.985, 3.475, 23.328], [0.882, 9.68, 19.646], [1.018, 8.417, 17.952], [4.216, 6.144, 17.907], [6.374, 2.018, 18.69], [9.195, 2.149, 16.373], [0.986, 3.474, 23.324], [6.244, 10.022, 23.7], [-0.426, 7.166, 15.918], [7.893, 11.017, 18.219], [2.741, 7.582, 23.746], [6.215, 1.753, 16.511], [3.017, 3.634, 19.187], [4.712, 4.81, 19.44], [9.66, 1.635, 18.266], [2.742, 7.353, 18.442], [-0.762, 2.327, 23.748], [2.739, 6.139, 22.222], [7.99, 7.252, 21.936], [2.398, 1.886, 18.451], [1.172, 4.737, 19.615], [7.988, 2.005, 21.934], [-0.747, 7.118, 18.018], [-0.745, 8.439, 19.815], [2.743, 10.024, 23.698], [-0.758, 7.58, 23.751], [6.134, 3.389, 20.145], [7.906, 9.493, 19.564], [4.496, 9.973, 21.742], [4.489, 2.001, 21.938], [6.277, 6.009, 20.069], [7.992, 8.726, 23.324], [6.238, 6.138, 22.225], [-0.747, 5.635, 19.979], [1.198, 5.931, 18.055], [2.738, 0.888, 22.221], [6.229, 4.77, 23.701], [0.995, 9.973, 21.737], [-0.73, 0.571, 20.073], [4.485, 3.476, 23.326], [4.47, 1.131, 18.449], [2.896, 1.869, 16.488], [4.49, 9.833, 19.604], [7.98, 4.725, 21.743], [6.243, 7.578, 23.752], [0.986, 4.723, 21.741], [-0.568, 5.678, 14.603], [-0.769, 4.77, 23.697], [2.734, 4.773, 23.698], [0.727, 4.463, 15.258], [3.896, 9.18, 17.597], [8.208, 4.814, 14.788], [4.465, 11.039, 16.459], [2.569, 0.682, 20.062], [4.892, 5.558, 11.902], [7.687, 3.77, 16.522], [1.094, 9.129, 15.648], [3.146, 4.574, 15.816], [5.89, 4.076, 13.281], [0.68, 2.107, 14.956], [8.366, 5.552, 17.76], [8.294, 8.442, 17.805], [7.944, 10.548, 15.717], [6.204, 7.383, 16.882]]}, "run_times": ["melt and quench of 2 cells with the learned potential PET-MAD, 64 runs (158 atoms): 1,978 to 5,809 s each on 4 vCPUs (AMD EPYC, Intel Xeon).", "r²SCAN relaxation, 126 runs (158 atoms): 113 to 1,008 s each on 16 vCPUs (AMD EPYC, Intel Xeon).", "HSE06 single point, 3 runs (158 atoms): 393 to 486 s each on 16 vCPUs (AMD EPYC)."]}